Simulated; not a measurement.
{"formula": "C2H9N4O4P", "space_group": "Cc", "property": "refractive index and optical absorption", "method": {"name": "r²SCAN+rVV10 by independent particles, moved to HSE06's gap, without excitons, local fields, phonons or spin–orbit coupling", "program": "dft", "known_error": "In our tests on three crystals of molecules or rare-gas atoms the refractive index was 6 to 9% too high, partly because their relaxed cells are denser than the measured ones."}, "notes": ["Local fields, which are strong in a molecule or a molecular ion, would lower the index most along its bonds, and can halve the birefringence, though they hardly changed a carbonate's.", "The onsets rest on HSE06's gap, which is too narrow in such crystals, and leave out excitons, which lower a real edge and so take back much of that error, or reverse it. In our two tests, that gap lay 0.3 and 0.4 eV above the measured edge of absorption.", "Coordinates of k are in the reciprocal axes of the conventional cell.", "The remaining notes are on the crystal's structure and ground state.", "In a crystal of molecules, the gap in r²SCAN+rVV10 was typically 35 to 45% narrower than by G₀W₀ in our tests."], "values": {"refractive_index_at_long_wavelengths": 1.61, "electronic_permittivity": 2.6, "refractive_index_at_589_nm": 1.63, "refractive_index_at_589_nm_by_polarisation": {"along b": 1.53, "at 21° from c": 1.67, "at 14° from a": 1.7}, "birefringence_at_long_wavelengths": 0.161, "birefringence_at_589_nm": 0.172, "abbe_number": 49, "onset_of_direct_absorption_at_1_per_μm_eV": 6.51, "onset_above_band_gap_eV": 0.01, "onset_of_direct_absorption_at_10_per_μm_eV": 6.51, "direct_absorption_at_589_nm_per_μm": 0, "efficiency_of_an_ideal_solar_cell_0.5_μm_thick_by_direct_absorption_percent": 0.0}, "structure": {"cell": {"a": 6.632, "b": 6.621, "c": 16.067, "beta": 97.04}, "sites": [["C", "4a", 0, 0.0232, 0], ["C", "4a", 0.2398, 0.4412, 0.0889], ["H", "4a", 0.0565, 0.091, 0.6177], ["H", "4a", 0.067, 0.3374, 0.173], ["H", "4a", 0.2513, 0.0583, 0.9398], ["H", "4a", 0.2195, 0.4139, 0.4452], ["H", "4a", 0.3019, 0.0167, 0.5426], ["H", "4a", 0.3299, 0.2898, 0.2001], ["H", "4a", 0.3777, 0.4008, 0.7834], ["H", "4a", 0.4219, 0.3572, 0.3851], ["H", "4a", 0.454, 0.0412, 0.3193], ["P", "4a", 0.2643, 0.2226, 0.7717], ["O", "4a", 0.0531, 0.2616, 0.7953], ["O", "4a", 0.0974, 0.4934, 0.5394], ["O", "4a", 0.2776, 0.1422, 0.6851], ["O", "4a", 0.3781, 0.0772, 0.841], ["N", "4a", 0.1969, 0.0256, 0.9947], ["N", "4a", 0.2135, 0.349, 0.1607], ["N", "4a", 0.3679, 0.4196, 0.4358], ["N", "4a", 0.4405, 0.4579, 0.0732]], "relaxed_in": "r²SCAN+rVV10", "starting_structure": "a measured one from the Crystallography Open Database"}, "ground_state": {"method": "r²SCAN+rVV10", "program": "dft", "energy_above_hull_meV_per_atom": 85, "magnetic_order": "none"}, "notes_on_the_results": {"notes": ["Every transition is moved up by 1.07 eV, which makes the least direct gap 6.51 eV, as in HSE06. That is also its band gap, to within 0.02 eV.", "The transition across r²SCAN+rVV10's least direct gap, at the zone-boundary point k = (0.5, 0.5, 0), is allowed: its Kane energy 2|p|²/m is 1.44 eV, as a mean over polarisations.", "The polarisations' onsets lie close together: their spread, from where one reaches 1 per μm to where all do, is 0.02 eV.", "Up to 14 eV, the mean ε₂, smoothed by 0.1 eV, has peaks of 3.8 at 6.8 eV and 2.1 at 9.5 eV.", "The remaining notes are on the crystal's structure and ground state.", "Its volume ends 6% smaller than in the measured structure from which it began. The calculation leaves out thermal and zero-point expansion."]}, "run_times": {"this_property": ["HSE06 single point with band energies (40 atoms, 15 k-points, bands at 6 k-points): 29 s on 16 vCPUs (AMD EPYC).", "r²SCAN+rVV10 single point with independent-particle optics (40 atoms, 50 k-points, 156 bands, k·p interpolation between the k-points): 25 s on 16 vCPUs (AMD EPYC).", "r²SCAN+rVV10 single point with independent-particle optics (40 atoms, 50 k-points, 1 k-point for the optics, 63 empty bands): 35 s on 16 vCPUs (AMD EPYC).", "Together these used 24 vCPU-minutes."]}}